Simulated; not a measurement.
{"what": "The least recoil energy that knocks Br off a surface, as in sputtering and in the ion step of plasma atomic layer etching", "surface": "bare amorphous InGaZnO₄, then modified (O replaced by 2 Br: 1 in the cell, or 0.9 per nm²)", "kick": "It's given to the Br atom, along the outward normal.", "series": "Other records change the material, its ending, the modifier, its coverage, the kicked atoms or the angle.", "method": "Born–Oppenheimer molecular dynamics in plane-wave PAW DFT, with r²SCAN in VASP, a cutoff of 400 eV and no dipole correction. It has Γ alone, Gaussian smearing of 0.08 eV, whose free energy it follows, and the PAW files Br, Ga_d, H, In_d, O and Zn.", "search": "The kicked atoms are given one common velocity, and the rest start still, at 0 K. Velocity Verlet moves them on VASP's forces, with no thermostat and a time step that keeps each move under about 0.1 Å. As bonds stretch, the electrons are solved again from spin-polarised starts, and a lower state is taken. A trial near the threshold then goes back to about where that state became the lower. The energy that it still gains is added to the outward motion of the kicked atoms and their ligands. A trial ends once the leading atom has turned back, or has come clear, with whatever it carries, by 2.5 Å more than the covalent radii's sum and at least 4 Å, or by 0.8 Å less once it's over the whole slab and pulled by under 0.2 eV/Å. One that does neither in 1.6 ps or 700 steps, or that nears the slab's next image, counts as not leaving. One that is clear counts as leaving if it has energy to spare. That is its kinetic energy along the normal, less the binding that remains and the numerical drift of the total energy, of which a hot molecule, or one with atoms that weren't kicked, is charged only its rise's share. The binding comes from the slab and the fragment calculated apart, each neutral and as it stands. Kicks are tried until one that takes it off and one that doesn't lie within 6%. That assumes that a stronger kick never does less, which can fail where the atom runs into others or can take them with it. Where that seemed likely, a weaker kick was tried too.", "limits": "This is one site and one direction, and counts only the first flight. What leaves is taken to be neutral, and the electrons stay in their lowest state that was found. Their total spin is free to change, which a real flight may be too quick for, and would then cost more. There are no vibrations, which would spread the threshold, and no spin–orbit coupling, which would lower it for a heavy open-shell atom. It isn't the ion energy at which sputtering begins, since an ion passes on only part of its energy, and that has to be turned outwards.", "check_against_measurements": "Three thresholds in r²SCAN were checked against electron-beam damage. A threshold's largest part is the energy to free an atom, which was checked by 24 elements' cohesive energies, without zero-point or spin–orbit terms. In r²SCAN those are a mean of 0.36 eV (6%) off, and the differences between elements 0.51 eV (25%), of which 94% have the right sign. The three thresholds meet the marks that were set beforehand, and those differences miss theirs, of 20%. Neither check has a surface of this sort, so it's unchecked.", "slab": "Ga₁₂In₁₂Zn₁₂Br₂H₆O₅₀, over 116 Å². The slab was cut from a glass that the learned potential PET-MAD-S 1.6 quenched from the melt, and that r²SCAN+rVV10 relaxed to zero stress. Its lower part is held, and carries three split water molecules. That potential placed the water, and annealed the slab, and r²SCAN+rVV10 then chose among several forms. Of the surface before its modification: This is one patch of 1.2 nm² of one glass, whose sites differ from each other and from other patches'. The modified layer is the lowest, in r²SCAN+rVV10 in our DFT code, of those that learned potentials proposed after 5,340 trial structures. A plasma leaves a layer that is less ordered, and often thicker. Its lattice is r²SCAN+rVV10's, from our DFT code. Its free atoms were relaxed in r²SCAN in VASP, to a largest force of 0.04 eV/Å.", "threshold_in_r²SCAN": {"eV": 7.86, "between_eV": [7.765, 7.954], "found": "where the spare energy vanishes, by interpolation", "the_Br_leaves_just_above_it_as": "Br", "ratio_to_the_frozen_removal_energy": 1.67, "note": "After a kick of 7.765 eV, Br comes clear, but too slowly along the normal to get away. It then still has 0.7 eV of sideways motion, and wasn't followed further, so it might bounce off, and a kick under this threshold remove it in the end."}, "the_kicked_atoms": {"about": "In r²SCAN, before the kick. Bonds are judged by distance, up to 1.25 times the covalent radii's sum, but none is counted between a compound's cations, and only one for an H on a non-metal. Bader's charges scatter by about 0.1 e between like atoms.", "kicked_mass_Da": 79.9, "depth_of_the_Br_under_the_highest_atom_Å": 1.62, "bonds_to_the_rest_Å": {"Br–Zn": [2.48, 2.6, 2.64]}, "Bader_charges_e": {"the_kicked_Br": -0.53, "mean_of_the_atoms_that_hold_it": {"Zn": 1.22}}, "the_slab's_gap_on_these_k_points_eV": 1.95}, "frozen_removal_energy": {"about": "The energy to take the kicked atoms far away with every atom frozen, theirs and the slab's, as single points on the r²SCAN structure. The slab and the free atoms are each neutral, and each the lowest that a few starting spins led to. The other methods start from r²SCAN's electronic states, and only rVV10 has long-range dispersion. Nothing relaxes, so it's more than a desorption energy.", "eV": {"r²SCAN": 4.7, "r²SCAN+rVV10": 4.86, "PBEsol": 4.63, "RPBE": 3.92, "HSE06": 4.57}, "the_methods": "agree that it costs energy", "spread_eV": 0.94, "spread_%_of_r²SCAN's": 20.0, "moments_in_r²SCAN_μB": {"free Br": 1, "the slab that is left": 1.0}}, "trials_in_r²SCAN": [{"kick_eV": 6.876, "outcome": "the Br turned back", "after_fs": 349, "steps_calculated": 121, "highest_rise_Å": 5.23, "drift_of_the_total_energy_%_of_the_kick": 3.5}, {"kick_eV": 7.36, "outcome": "the Br turned back", "after_fs": 373, "steps_calculated": 130, "highest_rise_Å": 5.45, "drift_of_the_total_energy_%_of_the_kick": 2.9}, {"kick_eV": 7.765, "outcome": "Br comes clear, but would fall back", "after_fs": 349, "steps_calculated": 123, "highest_rise_Å": 6.97, "kinetic_energy_along_the_normal_eV": 0.18, "binding_that_remains_eV": 0.65, "spare_eV": -0.47, "gained_by_changes_of_spin_state_eV": 0.01, "drift_of_the_total_energy_%_of_the_kick": 0.0}, {"kick_eV": 7.954, "outcome": "Br leaves", "after_fs": 249, "steps_calculated": 90, "highest_rise_Å": 6.48, "kinetic_energy_along_the_normal_eV": 1.1, "binding_that_remains_eV": 0.67, "spare_eV": 0.42, "gained_by_changes_of_spin_state_eV": 0.01, "drift_of_the_total_energy_%_of_the_kick": 0.1}, {"kick_eV": 8.595, "outcome": "Br leaves", "after_fs": 163, "steps_calculated": 63, "highest_rise_Å": 5.34, "kinetic_energy_along_the_normal_eV": 2.56, "binding_that_remains_eV": 0.5, "spare_eV": 2.04, "gained_by_changes_of_spin_state_eV": 0.02, "drift_of_the_total_energy_%_of_the_kick": 0.3}], "the_slowest_flight_that_left": {"about": "In r²SCAN, after the kick of 7.954 eV. The rise, the kinetic energy and the pull are along the normal, for the centre of mass of the kicked atoms with any ligands that hung on them, less any that have broken away. Their moment is that within the PAW spheres, which hold only part of it.", "columns": ["fs", "rise_Å", "kinetic_energy_eV", "the_cell's_potential_energy_eV", "pull_back_eV_per_Å", "moment_μB"], "rows": [[13.39, 0.58, 7.43, 0.52, 1.48, 0.0], [24.22, 1.03, 6.69, 1.22, 1.78, 0.0], [38.07, 1.56, 5.72, 2.09, 1.78, 0.0], [50.46, 2.01, 4.96, 2.73, 1.65, 0.0], [66.5, 2.54, 4.13, 3.36, 1.47, 0.0], [83.93, 3.06, 3.41, 3.92, 1.28, 0.0], [101.93, 3.56, 2.82, 4.37, 1.14, 0.0], [119.93, 4.0, 2.36, 4.69, 0.91, 0.22], [143.93, 4.55, 1.93, 4.96, 0.67, 0.29], [167.93, 5.04, 1.62, 5.11, 0.55, 0.28], [191.93, 5.5, 1.4, 5.23, 0.44, 0.29], [221.93, 6.03, 1.21, 5.32, 0.3, 0.32]], "hardest_pull_eV_per_Å": 1.82, "at_a_rise_of_Å": 1.21, "as_Br_comes_clear": {"angle_from_the_normal_deg": 32, "kinetic_energy_of_its_sideways_motion_eV": 0.44, "kinetic_energy_of_the_slab_eV": 1.04, "largest_move_of_an_atom_of_the_slab_Å": 1.8}}, "least_energy_of_a_particle_that_could_give_the_kick": {"about": "By the kinematics of one elastic head-on collision, from the r²SCAN threshold. They hold only for one direct hit from behind the atom, as by an electron that has crossed a thin foil, and aren't thresholds for a plasma's ions.", "an_ion_eV": {"He": 43.3, "Ne": 12.2, "Ar": 8.85, "Kr": 7.87, "Xe": 8.36}, "an_electron_keV": 233.0}, "tests_of_the_method": {"The frozen removal energy in r²SCAN on a shifted 2×2 mesh": {"eV": 4.82, "difference_eV": 0.12, "difference_%": 2.6}}, "structure": {"about": "In Å, with atoms counted from 0.", "cell": [[10.829, 0.0, 0.0], [0.318, 10.751, 0.0], [0.0, 0.0, 26.0]], "symbols": ["O", "O", "Zn", "Zn", "O", "In", "In", "O", "O", "O", "Zn", "O", "O", "In", "Ga", "Ga", "O", "O", "O", "O", "O", "Zn", "O", "In", "In", "O", "O", "O", "O", "In", "O", "In", "Zn", "O", "Ga", "Zn", "In", "O", "Zn", "O", "O", "H", "H", "O", "H", "H", "O", "H", "H", "In", "O", "O", "O", "O", "Ga", "O", "O", "Zn", "O", "O", "Ga", "O", "O", "O", "O", "Ga", "Ga", "In", "Zn", "Zn", "In", "In", "Ga", "O", "O", "O", "O", "Ga", "O", "O", "Zn", "O", "Zn", "O", "O", "O", "O", "Ga", "O", "Ga", "Ga", "O", "Br", "Br"], "positions": [[8.868, 9.608, 3.05], [4.489, 2.702, 5.114], [3.717, 7.121, 3.902], [6.086, 3.032, 4.03], [6.423, 4.947, 3.963], [3.377, 4.463, 5.578], [2.622, 1.39, 5.402], [1.716, 3.176, 5.243], [3.888, 10.652, 4.162], [0.259, 7.92, 5.051], [0.766, 6.134, 4.088], [2.601, 5.678, 4.016], [10.501, 5.272, 5.447], [7.698, 0.346, 4.124], [4.83, 9.322, 5.173], [9.493, 8.29, 4.071], [5.386, 7.717, 4.442], [3.435, 8.628, 6.243], [8.09, 4.944, 6.619], [6.345, 10.305, 5.376], [8.415, 7.617, 5.45], [1.709, 9.127, 5.236], [9.246, 10.39, 5.787], [6.727, 6.307, 5.645], [10.23, 7.105, 6.838], [7.258, 2.042, 5.269], [2.184, 5.177, 7.183], [3.678, 0.929, 7.12], [9.913, 2.411, 6.734], [0.573, 3.853, 6.89], [4.987, 5.459, 6.582], [7.68, 9.351, 6.783], [4.381, 7.154, 7.381], [0.994, 0.127, 5.881], [10.218, 0.599, 6.681], [8.079, 2.971, 6.749], [5.629, 1.426, 6.6], [6.286, 7.765, 7.385], [2.419, 8.978, 7.968], [6.467, 2.804, 7.964], [10.09, 6.826, 2.95], [9.985, 6.903, 2.0], [9.552, 5.044, 5.396], [6.706, 1.677, 2.732], [6.159, 1.301, 2.038], [6.772, 5.285, 3.134], [2.513, 8.651, 3.381], [1.832, 8.44, 2.737], [3.297, 10.146, 3.561], [2.37, 5.407, 9.243], [0.614, 8.405, 8.021], [3.262, 7.342, 8.946], [10.44, 5.521, 8.195], [7.178, 5.693, 9.178], [10.205, 9.225, 9.139], [8.835, 8.291, 8.189], [6.581, 0.07, 8.019], [5.714, 4.569, 8.308], [2.946, 10.201, 9.364], [1.507, 2.424, 8.379], [2.948, 1.28, 8.837], [10.011, 0.26, 8.535], [4.259, 4.554, 9.602], [4.402, 1.656, 9.917], [9.008, 3.387, 9.279], [8.704, 4.987, 8.424], [7.219, 7.548, 9.125], [6.478, 1.186, 9.696], [4.107, 8.678, 10.075], [9.105, 0.249, 11.898], [1.948, 3.075, 12.242], [10.662, 2.025, 9.613], [4.709, 3.279, 10.869], [7.312, 7.822, 12.978], [8.48, 7.864, 10.601], [1.48, 1.52, 10.933], [10.375, 6.846, 12.644], [8.313, 3.402, 11.04], [7.605, 10.703, 11.285], [1.218, 4.726, 10.821], [0.262, 8.544, 12.494], [9.486, 2.022, 11.396], [1.791, 10.399, 10.963], [3.905, 3.324, 12.454], [6.565, 2.914, 10.948], [5.957, 8.521, 10.192], [8.887, 4.96, 11.822], [8.55, 6.774, 12.151], [0.525, 3.886, 13.393], [7.167, 8.954, 11.553], [10.793, 5.099, 12.202], [10.769, 9.651, 10.883], [2.859, 8.683, 12.406], [-0.526, 10.233, 14.027]], "held_atoms": [0, 1, 2, 3, 4, 5, 6, 7, 8, 9, 10, 11, 12, 13, 14, 15, 16, 17, 18, 19, 20, 21, 22, 23, 24, 25, 26, 27, 28, 29, 30, 31, 32, 33, 34, 35, 36, 37, 38, 39, 40, 41, 42, 43, 44, 45, 46, 47, 48], "kicked_atoms": [92], "direction_of_the_kick": [0, 0, 1], "moves_of_over_0.2_Å_by_the_end_of_the_trial_at_7.954_eV": {"Zn 68": [0.39, 0.38, -0.41], "O 73": [0.52, 0.23, 0.0], "O 74": [0.21, 0.08, -0.11], "O 76": [0.33, 0.09, 0.23], "O 79": [0.21, 0.09, 0.11], "Zn 80": [-0.42, -0.34, 1.72], "Zn 82": [-0.25, 0.06, -0.42], "O 86": [0.28, 0.15, 0.01], "Ga 87": [0.42, 0.19, -0.09], "O 88": [0.21, -0.01, 0.1], "Ga 89": [0.21, 0.07, -0.06], "Ga 90": [0.25, 0.03, 0.13], "Br 92": [-1.78, 0.2, 6.48], "Br 93": [-0.07, 0.21, 0.5]}}, "run_times": ["r²SCAN relaxation in VASP (94 atoms): 1,462 s on 16 vCPUs (Intel Xeon).", "single point in VASP (r²SCAN), 7 runs (93 to 94 atoms): 340 to 1,073 s each on 16 vCPUs (AMD EPYC).", "single points of a free atom or molecule in VASP, in several spin states (r²SCAN) (1 atoms): 54 s on 16 vCPUs (AMD EPYC).", "a leg of a r²SCAN trajectory in VASP, 28 runs (94 atoms): 1,057 to 9,700 s each on 16 vCPUs (AMD EPYC, Intel Xeon).", "single points in VASP (r²SCAN, r²SCAN+rVV10, PBEsol, RPBE), 2 runs (93 to 94 atoms): 346 to 727 s each on 16 vCPUs (AMD EPYC, Intel Xeon).", "single points of a free atom or molecule in VASP, in several spin states (r²SCAN, r²SCAN+rVV10, PBEsol, RPBE) (1 atoms): 83 s on 16 vCPUs (AMD EPYC).", "r²SCAN single point in VASP, with Bader's charges by critic2 (94 atoms): 270 s on 16 vCPUs (AMD EPYC).", "single points in VASP (r²SCAN, HSE06), 2 runs (93 to 94 atoms): 1,138 to 1,735 s each on 16 vCPUs (AMD EPYC, Intel Xeon).", "single points of a free atom or molecule in VASP, in several spin states (r²SCAN, HSE06) (1 atoms): 62 s on 16 vCPUs (Intel Xeon)."]}